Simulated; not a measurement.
{"formula": "Ca3Ir4Al7", "space_group": "C2/m", "property": "optical response and colour of a metal", "method": {"name": "r²SCAN", "program": "dft", "known_error": "In our tests on 21 metals, its reflectance near 633 nm missed the measured one by 4 percentage points in the median, but by 19 to 28 in copper, TiN and AuAl₂, and in an earlier test by 38 in VN."}, "notes": ["The spectrum is that of independent particles, without local fields or spin–orbit coupling. The free electrons' damping isn't calculated, but taken as 0.1 eV. The transitions between bands are smeared by 0.1 eV, and their lifetimes, which would smooth peaks and dips, are left out.", "A reflectance is a flat surface's at normal incidence, and the colour is that of its mirror reflection in daylight. They and ε are means over polarisations. The film is free-standing and has that mean ε, and the sunlight is AM1.5G. The sphere is far smaller than the wavelength, and a value for a range is a mean over photon energy.", "The lowest plasmon is taken as the first energy at which ε₁ rises through zero with an ε₂ under 2, or under 5 if that zero is sharp. The strongest peak of energy loss can lie far higher. Over 8 eV ε₁ often grazes zero, so the plasmon can be many eV wide, and another zero could have counted. Its energy hasn't been tested against measurement."], "structure": {"cell": {"a": 15.476, "b": 4.23, "c": 9.522, "beta": 125.02}, "sites": [["Ca", "2a", 0, 0, 0], ["Ca", "4i", 0.3084, 0, 0.3006], ["Ir", "4i", 0.1075, 0, 0.819], ["Ir", "4i", 0.3345, 0, 0.7151], ["Al", "2c", 0, 0, 0.5], ["Al", "4i", 0.1621, 0, 0.4199], ["Al", "4i", 0.3114, 0, 0.9744], ["Al", "4i", 0.4959, 0, 0.7207]], "relaxed_in": "r²SCAN", "starting_structure": "a calculated one from the Alexandria database"}, "values": {"unscreened_plasma_energy_of_free_electrons_eV": 3.78, "least_unscreened_plasma_energy_over_polarisations_eV": 2.88, "polarisation_of_plasmon_and_onset": "in the direction in which the crystal conducts best", "lowest_plasmon_eV": 15.97, "interband_onset_eV": null, "reflectance_percent": {"450 nm": 55, "550 nm": 55, "633 nm": 60, "650 nm": 61}, "permittivity_at_633_nm": {"ε1": -6.5, "ε2": 18}, "interband_ε2": {"0.5 eV": 77, "0.75 eV": 55, "1 eV": 42, "1.25 eV": 28, "1.5 eV": 24, "2 eV": 17, "3 eV": 11, "5 eV": 5.8}, "plasmonic_quality_−ε1/ε2_at_633_nm": 0.37, "colour_CIELAB": {"L*": 79, "a*": 4, "b*": 1, "C*": 4}, "sunlight_absorbed_by_an_opaque_piece_percent": 37, "daylight_through_a_10_nm_film_percent": 27, "width_of_hyperbolic_range_eV": 0.0, "absorption_of_a_small_sphere_in_water_um2_per_um3": {"400 to 700 nm": 18, "700 to 1350 nm": 5.0}, "mean_interband_ε2_from_800_to_2500_nm": 43}, "ground_state": {"method": "r²SCAN", "program": "dft", "energy_above_hull_meV_per_atom": 113, "magnetic_order": "none"}, "notes_on_the_results": {"notes": ["The free electrons' plasma energy is 3.78 eV (5.0 along b, 3.2 at 17° from a and 2.9 at 19° from c). The plasmon is given for light polarised in the direction in which the crystal conducts best. That polarisation's ε₁ first rises through zero at 6.83 eV, but with an ε₂ of 4.9 that is too damped to count as a plasmon. With such a loss a zero counts only if its width is under a fifth of its energy, and this one's width is more than that energy. The lowest zero that is sharp, or has little loss, is the plasmon at 15.97 eV.", "For light polarised in the direction in which the crystal conducts best, the ε₂ of the transitions between bands is already over 1 at 0.3 eV, the lowest energy that is looked at, so no onset is given. A clear window, in which it stays under 1 just above the plasmon, is looked for only where the plasmon lies under 5 eV.", "At 633 nm, depending on the polarisation, the reflectance runs from 58 to 64%, a contrast of 6 points.", "The absorption of a small sphere of it in water has no strong, clear peak between 0.5 and 5 eV, but rises to 74 μm² per μm³ by 5 eV. The sphere's plasmon needs ε₁ near −3.5 and a small ε₂.", "From 6.66 eV to 7.52 eV, ε₁ is negative for one polarisation and positive for another, and that is the widest of several such stretches. But to count as hyperbolic it has to be larger in size than ε₂ in both, and no such range is 0.05 eV wide. Within that stretch it comes nearest at 7.32 eV, where ε is −0.89 + 5.0i along b and 0.33 + 4.4i at 13° from c."]}, "run_times": {"this_property": ["r²SCAN single point with independent-particle optics (14 atoms, 240 k-points, 120-point k-mesh for the optics, 172 bands, k·p interpolation between the k-points): 3.7 min on 16 vCPUs (Intel Xeon)."]}}